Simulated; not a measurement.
{"series": "on amorphous SiO₂ with 4.1 OH per nm²: first M(NMe₂)₄ binds at O–H and loses NMe₂ as HNMe₂; then the grafted group loses NMe₂ as HNMe₂ to another O–H; and in this step H₂O replaces the grafted group's NMe₂ with OH, releasing HNMe₂", "what_changes": "the central atom M", "about": "These values are gathered from the members' own records, and the series may have further members that aren't given here. A pair of members is compared in the methods that have both. The methods disagree on it if two put it in opposite orders, each by more than any stated margin, and it's otherwise too close to tell if one is within that margin. Signs are counted likewise. A percentage is null where the mean size is within the margin. Agreement between methods doesn't show that they're right.", "quantities": [{"quantity": "the barrier from the lowest earlier minimum on the surface to the saddle, in eV", "methods_and_checks": [{"for": ["Sn"], "about": "Plane-wave PAW DFT on slabs in VASP 6.6.1, with no zero-point terms. A learned potential proposed the structures, r²SCAN+rVV10 converged them, and any other method is a single point on those. This sort of step missed our check against measurements. Against 4 measured apparent activation energies, of silanes with silica's OH and of water with Al–CH₃, with zero-point terms added, r²SCAN+rVV10 was off by 0.27 eV on average (31% of their mean size), and too low in 2. On the same structures the error was 0.26 eV (30%) in HSE06-D3(BJ), 0.28 eV (33%) in rev-vdW-DF2, 0.48 eV (56%) in RPBE. Of 5 differences over 0.3 eV between those cases, r²SCAN+rVV10 had the right sign in 3, and was off by 0.45 eV (55%) on average. One reference was measured in supercritical CO₂, and one is our slope through two measured rates. No barrier of a metal precursor, or on a nitride, was checked. As a rough test of energies, one molecule's ligand exchanges in r²SCAN+rVV10 released this share of a whole cycle's measured heat, which includes the film's condensation: 72% for Al₂O₃. These checks, and any counts of repeated searches, are from calculations in our DFT code, another code. On our DFT code's structures for 81 cases, VASP's barriers and energies differed from that code's by a mean 0.016 eV in r²SCAN+rVV10 (1.4% of their mean size), by 0.009 eV or less in HSE06-D3(BJ) and RPBE (under 1%), and by 0.031 eV in rev-vdW-DF2 (3%). In the 38 quickest of 64 cases that were repeated whole, r²SCAN+rVV10's values differed by a median 0.013 eV (1%). But three of those searches ended with another path or site, and had values up to fourfold, or 1.5 eV, apart. RPBE has no dispersion term, so can put a state that dispersion binds, as it does a large adsorbed molecule, far too high. The methods' agreement is therefore also counted without it."}, {"for": ["Zr"], "about": "Plane-wave PAW DFT on slabs in VASP 6.6.1, with no zero-point terms. A learned potential proposed the structures, r²SCAN+rVV10 converged them, and any other method is a single point on those. This sort of step missed our check against measurements. Against 4 measured apparent activation energies, of silanes with silica's OH and of water with Al–CH₃, with zero-point terms added, r²SCAN+rVV10 was off by 0.27 eV on average (31% of their mean size), and too low in 2. On the same structures the error was 0.26 eV (30%) in HSE06-D3(BJ), 0.28 eV (33%) in rev-vdW-DF2, 0.48 eV (56%) in RPBE. Of 5 differences over 0.3 eV between those cases, r²SCAN+rVV10 had the right sign in 3, and was off by 0.45 eV (55%) on average. One reference was measured in supercritical CO₂, and one is our slope through two measured rates. No barrier of a metal precursor, or on a nitride, was checked. As a rough test of energies, one molecule's ligand exchanges in r²SCAN+rVV10 released this share of a whole cycle's measured heat, which includes the film's condensation: 72% for Al₂O₃. These checks, and any counts of repeated searches, are from calculations in our DFT code, another code. On our DFT code's structures for 81 cases, VASP's barriers and energies differed from that code's by a mean 0.016 eV in r²SCAN+rVV10 (1.4% of their mean size), by 0.009 eV or less in HSE06-D3(BJ) and RPBE (under 1%), and by 0.031 eV in rev-vdW-DF2 (3%). In the 38 quickest of 64 cases that were repeated whole, r²SCAN+rVV10's values differed by a median 0.013 eV (1%). But three of those searches ended with another path or site, and had values up to fourfold, or 1.5 eV, apart. RPBE has no dispersion term, so can put a state that dispersion binds, as it does a large adsorbed molecule, far too high. The methods' agreement is therefore also counted without it. A value “on a cluster” is a hybrid's on the slab, corrected to the named method on a cluster that is cut from it, and so isn't independent of that hybrid's."}], "members": [{"member": "Sn", "note": "Its first exchange was kept to paired silanols, and so may be at another site than that exchange's own record has. It lies at whichever site of one amorphous patch its own search chose, so a difference from another member can be that of their sites.", "r²SCAN+rVV10": 0.19, "HSE06-D3(BJ)": 0.21, "rev-vdW-DF2": 0.15, "RPBE": 0.16}, {"member": "Zr", "note": "Its own record lists a doubt. Its first exchange was kept to paired silanols, and so may be at another site than that exchange's own record has. It lies at whichever site of one amorphous patch its own search chose, so a difference from another member can be that of their sites.", "r²SCAN+rVV10": 0.27, "HSE06-D3(BJ)": 0.38, "rev-vdW-DF2": 0.33, "RPBE": 0.77, "ωB97M-V on a cluster": 0.32}], "agreement": {"margin": 0.03, "all methods but RPBE and ωB97M-V on a cluster": {"on_each_member's_sign": {"agree": 2, "disagree": 0}, "on_each_pair's_order": {"agree": 1, "disagree": 0}}, "all methods": {"on_each_member's_sign": {"agree": 2, "disagree": 0}, "on_each_pair's_order": {"agree": 1, "disagree": 0}}, "HSE06-D3(BJ) against r²SCAN+rVV10": {"on_each_member's_sign": {"agree": 2, "disagree": 0}, "on_each_pair's_order": {"agree": 1, "disagree": 0}, "mean_difference": 0.065, "mean_absolute_difference_as_percent_of_the_mean_size": 28.3, "mean_absolute_difference_in_changes_between_members_as_percent_of_their_mean_size": 112.5}, "rev-vdW-DF2 against r²SCAN+rVV10": {"on_each_member's_sign": {"agree": 2, "disagree": 0}, "on_each_pair's_order": {"agree": 1, "disagree": 0}, "mean_difference": 0.01, "mean_absolute_difference_as_percent_of_the_mean_size": 21.7, "mean_absolute_difference_in_changes_between_members_as_percent_of_their_mean_size": 125.0}, "RPBE against r²SCAN+rVV10": {"on_each_member's_sign": {"agree": 2, "disagree": 0}, "on_each_pair's_order": {"agree": 1, "disagree": 0}, "mean_difference": 0.235, "mean_absolute_difference_as_percent_of_the_mean_size": 115.2, "mean_absolute_difference_in_changes_between_members_as_percent_of_their_mean_size": 662.5}}}, {"quantity": "the largest rise on the whole way from the reactants to the products, any desorption included, in eV", "methods_and_checks": [{"for": ["Sn"], "about": "Plane-wave PAW DFT on slabs in VASP 6.6.1, with no zero-point terms. A learned potential proposed the structures, r²SCAN+rVV10 converged them, and any other method is a single point on those. This sort of step missed our check against measurements. Against 4 measured apparent activation energies, of silanes with silica's OH and of water with Al–CH₃, with zero-point terms added, r²SCAN+rVV10 was off by 0.27 eV on average (31% of their mean size), and too low in 2. On the same structures the error was 0.26 eV (30%) in HSE06-D3(BJ), 0.28 eV (33%) in rev-vdW-DF2, 0.48 eV (56%) in RPBE. Of 5 differences over 0.3 eV between those cases, r²SCAN+rVV10 had the right sign in 3, and was off by 0.45 eV (55%) on average. One reference was measured in supercritical CO₂, and one is our slope through two measured rates. No barrier of a metal precursor, or on a nitride, was checked. As a rough test of energies, one molecule's ligand exchanges in r²SCAN+rVV10 released this share of a whole cycle's measured heat, which includes the film's condensation: 72% for Al₂O₃. These checks, and any counts of repeated searches, are from calculations in our DFT code, another code. On our DFT code's structures for 81 cases, VASP's barriers and energies differed from that code's by a mean 0.016 eV in r²SCAN+rVV10 (1.4% of their mean size), by 0.009 eV or less in HSE06-D3(BJ) and RPBE (under 1%), and by 0.031 eV in rev-vdW-DF2 (3%). In the 38 quickest of 64 cases that were repeated whole, r²SCAN+rVV10's values differed by a median 0.013 eV (1%). But three of those searches ended with another path or site, and had values up to fourfold, or 1.5 eV, apart. RPBE has no dispersion term, so can put a state that dispersion binds, as it does a large adsorbed molecule, far too high. The methods' agreement is therefore also counted without it."}, {"for": ["Zr"], "about": "Plane-wave PAW DFT on slabs in VASP 6.6.1, with no zero-point terms. A learned potential proposed the structures, r²SCAN+rVV10 converged them, and any other method is a single point on those. This sort of step missed our check against measurements. Against 4 measured apparent activation energies, of silanes with silica's OH and of water with Al–CH₃, with zero-point terms added, r²SCAN+rVV10 was off by 0.27 eV on average (31% of their mean size), and too low in 2. On the same structures the error was 0.26 eV (30%) in HSE06-D3(BJ), 0.28 eV (33%) in rev-vdW-DF2, 0.48 eV (56%) in RPBE. Of 5 differences over 0.3 eV between those cases, r²SCAN+rVV10 had the right sign in 3, and was off by 0.45 eV (55%) on average. One reference was measured in supercritical CO₂, and one is our slope through two measured rates. No barrier of a metal precursor, or on a nitride, was checked. As a rough test of energies, one molecule's ligand exchanges in r²SCAN+rVV10 released this share of a whole cycle's measured heat, which includes the film's condensation: 72% for Al₂O₃. These checks, and any counts of repeated searches, are from calculations in our DFT code, another code. On our DFT code's structures for 81 cases, VASP's barriers and energies differed from that code's by a mean 0.016 eV in r²SCAN+rVV10 (1.4% of their mean size), by 0.009 eV or less in HSE06-D3(BJ) and RPBE (under 1%), and by 0.031 eV in rev-vdW-DF2 (3%). In the 38 quickest of 64 cases that were repeated whole, r²SCAN+rVV10's values differed by a median 0.013 eV (1%). But three of those searches ended with another path or site, and had values up to fourfold, or 1.5 eV, apart. RPBE has no dispersion term, so can put a state that dispersion binds, as it does a large adsorbed molecule, far too high. The methods' agreement is therefore also counted without it. A value “on a cluster” is a hybrid's on the slab, corrected to the named method on a cluster that is cut from it, and so isn't independent of that hybrid's."}], "members": [{"member": "Sn", "note": "Its first exchange was kept to paired silanols, and so may be at another site than that exchange's own record has. It lies at whichever site of one amorphous patch its own search chose, so a difference from another member can be that of their sites.", "r²SCAN+rVV10": 1.23, "HSE06-D3(BJ)": 1.1, "rev-vdW-DF2": 1.08, "RPBE": 0.34}, {"member": "Zr", "note": "Its own record lists a doubt. Its first exchange was kept to paired silanols, and so may be at another site than that exchange's own record has. It lies at whichever site of one amorphous patch its own search chose, so a difference from another member can be that of their sites.", "r²SCAN+rVV10": 1.15, "HSE06-D3(BJ)": 1.13, "rev-vdW-DF2": 1.07, "RPBE": 0.77, "ωB97M-V on a cluster": 1.14}], "agreement": {"margin": 0.03, "all methods but RPBE and ωB97M-V on a cluster": {"on_each_member's_sign": {"agree": 2, "disagree": 0}, "on_each_pair's_order": {"agree": 0, "disagree": 0, "too_close_to_tell": 1}}, "all methods": {"on_each_member's_sign": {"agree": 2, "disagree": 0}, "on_each_pair's_order": {"agree": 0, "disagree": 1}}, "HSE06-D3(BJ) against r²SCAN+rVV10": {"on_each_member's_sign": {"agree": 2, "disagree": 0}, "on_each_pair's_order": {"agree": 0, "disagree": 0, "too_close_to_tell": 1}, "mean_difference": -0.075, "mean_absolute_difference_as_percent_of_the_mean_size": 6.3, "mean_absolute_difference_in_changes_between_members_as_percent_of_their_mean_size": 137.5}, "rev-vdW-DF2 against r²SCAN+rVV10": {"on_each_member's_sign": {"agree": 2, "disagree": 0}, "on_each_pair's_order": {"agree": 0, "disagree": 0, "too_close_to_tell": 1}, "mean_difference": -0.115, "mean_absolute_difference_as_percent_of_the_mean_size": 9.7, "mean_absolute_difference_in_changes_between_members_as_percent_of_their_mean_size": 87.5}, "RPBE against r²SCAN+rVV10": {"on_each_member's_sign": {"agree": 2, "disagree": 0}, "on_each_pair's_order": {"agree": 0, "disagree": 1}, "mean_difference": -0.635, "mean_absolute_difference_as_percent_of_the_mean_size": 53.4, "mean_absolute_difference_in_changes_between_members_as_percent_of_their_mean_size": 637.5}}}, {"quantity": "the saddle's energy from the gas, in eV", "methods_and_checks": [{"for": ["Sn"], "about": "Plane-wave PAW DFT on slabs in VASP 6.6.1, with no zero-point terms. A learned potential proposed the structures, r²SCAN+rVV10 converged them, and any other method is a single point on those. This sort of step missed our check against measurements. Against 4 measured apparent activation energies, of silanes with silica's OH and of water with Al–CH₃, with zero-point terms added, r²SCAN+rVV10 was off by 0.27 eV on average (31% of their mean size), and too low in 2. On the same structures the error was 0.26 eV (30%) in HSE06-D3(BJ), 0.28 eV (33%) in rev-vdW-DF2, 0.48 eV (56%) in RPBE. Of 5 differences over 0.3 eV between those cases, r²SCAN+rVV10 had the right sign in 3, and was off by 0.45 eV (55%) on average. One reference was measured in supercritical CO₂, and one is our slope through two measured rates. No barrier of a metal precursor, or on a nitride, was checked. As a rough test of energies, one molecule's ligand exchanges in r²SCAN+rVV10 released this share of a whole cycle's measured heat, which includes the film's condensation: 72% for Al₂O₃. These checks, and any counts of repeated searches, are from calculations in our DFT code, another code. On our DFT code's structures for 81 cases, VASP's barriers and energies differed from that code's by a mean 0.016 eV in r²SCAN+rVV10 (1.4% of their mean size), by 0.009 eV or less in HSE06-D3(BJ) and RPBE (under 1%), and by 0.031 eV in rev-vdW-DF2 (3%). In the 38 quickest of 64 cases that were repeated whole, r²SCAN+rVV10's values differed by a median 0.013 eV (1%). But three of those searches ended with another path or site, and had values up to fourfold, or 1.5 eV, apart. RPBE has no dispersion term, so can put a state that dispersion binds, as it does a large adsorbed molecule, far too high. The methods' agreement is therefore also counted without it."}, {"for": ["Zr"], "about": "Plane-wave PAW DFT on slabs in VASP 6.6.1, with no zero-point terms. A learned potential proposed the structures, r²SCAN+rVV10 converged them, and any other method is a single point on those. This sort of step missed our check against measurements. Against 4 measured apparent activation energies, of silanes with silica's OH and of water with Al–CH₃, with zero-point terms added, r²SCAN+rVV10 was off by 0.27 eV on average (31% of their mean size), and too low in 2. On the same structures the error was 0.26 eV (30%) in HSE06-D3(BJ), 0.28 eV (33%) in rev-vdW-DF2, 0.48 eV (56%) in RPBE. Of 5 differences over 0.3 eV between those cases, r²SCAN+rVV10 had the right sign in 3, and was off by 0.45 eV (55%) on average. One reference was measured in supercritical CO₂, and one is our slope through two measured rates. No barrier of a metal precursor, or on a nitride, was checked. As a rough test of energies, one molecule's ligand exchanges in r²SCAN+rVV10 released this share of a whole cycle's measured heat, which includes the film's condensation: 72% for Al₂O₃. These checks, and any counts of repeated searches, are from calculations in our DFT code, another code. On our DFT code's structures for 81 cases, VASP's barriers and energies differed from that code's by a mean 0.016 eV in r²SCAN+rVV10 (1.4% of their mean size), by 0.009 eV or less in HSE06-D3(BJ) and RPBE (under 1%), and by 0.031 eV in rev-vdW-DF2 (3%). In the 38 quickest of 64 cases that were repeated whole, r²SCAN+rVV10's values differed by a median 0.013 eV (1%). But three of those searches ended with another path or site, and had values up to fourfold, or 1.5 eV, apart. RPBE has no dispersion term, so can put a state that dispersion binds, as it does a large adsorbed molecule, far too high. The methods' agreement is therefore also counted without it. A value “on a cluster” is a hybrid's on the slab, corrected to the named method on a cluster that is cut from it, and so isn't independent of that hybrid's."}], "members": [{"member": "Sn", "note": "Its first exchange was kept to paired silanols, and so may be at another site than that exchange's own record has. It lies at whichever site of one amorphous patch its own search chose, so a difference from another member can be that of their sites.", "r²SCAN+rVV10": -0.62, "HSE06-D3(BJ)": -0.44, "rev-vdW-DF2": -0.51, "RPBE": -0.04}, {"member": "Zr", "note": "Its own record lists a doubt. Its first exchange was kept to paired silanols, and so may be at another site than that exchange's own record has. It lies at whichever site of one amorphous patch its own search chose, so a difference from another member can be that of their sites.", "r²SCAN+rVV10": -0.55, "HSE06-D3(BJ)": -0.38, "rev-vdW-DF2": -0.4, "RPBE": 0.32, "ωB97M-V on a cluster": -0.45}], "agreement": {"margin": 0.03, "all methods but RPBE and ωB97M-V on a cluster": {"on_each_member's_sign": {"agree": 2, "disagree": 0}, "on_each_pair's_order": {"agree": 1, "disagree": 0}}, "all methods": {"on_each_member's_sign": {"agree": 1, "disagree": 1}, "on_each_pair's_order": {"agree": 1, "disagree": 0}}, "HSE06-D3(BJ) against r²SCAN+rVV10": {"on_each_member's_sign": {"agree": 2, "disagree": 0}, "on_each_pair's_order": {"agree": 1, "disagree": 0}, "mean_difference": 0.175, "mean_absolute_difference_as_percent_of_the_mean_size": 29.9, "mean_absolute_difference_in_changes_between_members_as_percent_of_their_mean_size": 14.3}, "rev-vdW-DF2 against r²SCAN+rVV10": {"on_each_member's_sign": {"agree": 2, "disagree": 0}, "on_each_pair's_order": {"agree": 1, "disagree": 0}, "mean_difference": 0.13, "mean_absolute_difference_as_percent_of_the_mean_size": 22.2, "mean_absolute_difference_in_changes_between_members_as_percent_of_their_mean_size": 57.1}, "RPBE against r²SCAN+rVV10": {"on_each_member's_sign": {"agree": 1, "disagree": 1}, "on_each_pair's_order": {"agree": 1, "disagree": 0}, "mean_difference": 0.725, "mean_absolute_difference_as_percent_of_the_mean_size": 123.9, "mean_absolute_difference_in_changes_between_members_as_percent_of_their_mean_size": 414.3}}}, {"quantity": "the adsorption energy, in eV", "methods_and_checks": [{"for": ["Sn"], "about": "Plane-wave PAW DFT on slabs in VASP 6.6.1, with no zero-point terms. A learned potential proposed the structures, r²SCAN+rVV10 converged them, and any other method is a single point on those. This sort of step missed our check against measurements. Against 4 measured apparent activation energies, of silanes with silica's OH and of water with Al–CH₃, with zero-point terms added, r²SCAN+rVV10 was off by 0.27 eV on average (31% of their mean size), and too low in 2. On the same structures the error was 0.26 eV (30%) in HSE06-D3(BJ), 0.28 eV (33%) in rev-vdW-DF2, 0.48 eV (56%) in RPBE. Of 5 differences over 0.3 eV between those cases, r²SCAN+rVV10 had the right sign in 3, and was off by 0.45 eV (55%) on average. One reference was measured in supercritical CO₂, and one is our slope through two measured rates. No barrier of a metal precursor, or on a nitride, was checked. As a rough test of energies, one molecule's ligand exchanges in r²SCAN+rVV10 released this share of a whole cycle's measured heat, which includes the film's condensation: 72% for Al₂O₃. These checks, and any counts of repeated searches, are from calculations in our DFT code, another code. On our DFT code's structures for 81 cases, VASP's barriers and energies differed from that code's by a mean 0.016 eV in r²SCAN+rVV10 (1.4% of their mean size), by 0.009 eV or less in HSE06-D3(BJ) and RPBE (under 1%), and by 0.031 eV in rev-vdW-DF2 (3%). In the 38 quickest of 64 cases that were repeated whole, r²SCAN+rVV10's values differed by a median 0.013 eV (1%). But three of those searches ended with another path or site, and had values up to fourfold, or 1.5 eV, apart. RPBE has no dispersion term, so can put a state that dispersion binds, as it does a large adsorbed molecule, far too high. The methods' agreement is therefore also counted without it."}, {"for": ["Zr"], "about": "Plane-wave PAW DFT on slabs in VASP 6.6.1, with no zero-point terms. A learned potential proposed the structures, r²SCAN+rVV10 converged them, and any other method is a single point on those. This sort of step missed our check against measurements. Against 4 measured apparent activation energies, of silanes with silica's OH and of water with Al–CH₃, with zero-point terms added, r²SCAN+rVV10 was off by 0.27 eV on average (31% of their mean size), and too low in 2. On the same structures the error was 0.26 eV (30%) in HSE06-D3(BJ), 0.28 eV (33%) in rev-vdW-DF2, 0.48 eV (56%) in RPBE. Of 5 differences over 0.3 eV between those cases, r²SCAN+rVV10 had the right sign in 3, and was off by 0.45 eV (55%) on average. One reference was measured in supercritical CO₂, and one is our slope through two measured rates. No barrier of a metal precursor, or on a nitride, was checked. As a rough test of energies, one molecule's ligand exchanges in r²SCAN+rVV10 released this share of a whole cycle's measured heat, which includes the film's condensation: 72% for Al₂O₃. These checks, and any counts of repeated searches, are from calculations in our DFT code, another code. On our DFT code's structures for 81 cases, VASP's barriers and energies differed from that code's by a mean 0.016 eV in r²SCAN+rVV10 (1.4% of their mean size), by 0.009 eV or less in HSE06-D3(BJ) and RPBE (under 1%), and by 0.031 eV in rev-vdW-DF2 (3%). In the 38 quickest of 64 cases that were repeated whole, r²SCAN+rVV10's values differed by a median 0.013 eV (1%). But three of those searches ended with another path or site, and had values up to fourfold, or 1.5 eV, apart. RPBE has no dispersion term, so can put a state that dispersion binds, as it does a large adsorbed molecule, far too high. The methods' agreement is therefore also counted without it. A value “on a cluster” is a hybrid's on the slab, corrected to the named method on a cluster that is cut from it, and so isn't independent of that hybrid's."}], "members": [{"member": "Sn", "note": "Its first exchange was kept to paired silanols, and so may be at another site than that exchange's own record has. It lies at whichever site of one amorphous patch its own search chose, so a difference from another member can be that of their sites.", "r²SCAN+rVV10": -0.81, "HSE06-D3(BJ)": -0.65, "rev-vdW-DF2": -0.65, "RPBE": -0.2}, {"member": "Zr", "note": "Its own record lists a doubt. In its adsorbed state a bond of the surface's own has already changed. Its first exchange was kept to paired silanols, and so may be at another site than that exchange's own record has. It lies at whichever site of one amorphous patch its own search chose, so a difference from another member can be that of their sites.", "r²SCAN+rVV10": -0.82, "HSE06-D3(BJ)": -0.76, "rev-vdW-DF2": -0.73, "RPBE": -0.45, "ωB97M-V on a cluster": -0.77}], "agreement": {"margin": 0.03, "all methods but RPBE and ωB97M-V on a cluster": {"on_each_member's_sign": {"agree": 2, "disagree": 0}, "on_each_pair's_order": {"agree": 0, "disagree": 0, "too_close_to_tell": 1}}, "all methods": {"on_each_member's_sign": {"agree": 2, "disagree": 0}, "on_each_pair's_order": {"agree": 0, "disagree": 0, "too_close_to_tell": 1}}, "HSE06-D3(BJ) against r²SCAN+rVV10": {"on_each_member's_sign": {"agree": 2, "disagree": 0}, "on_each_pair's_order": {"agree": 0, "disagree": 0, "too_close_to_tell": 1}, "mean_difference": 0.11, "mean_absolute_difference_as_percent_of_the_mean_size": 13.5, "mean_absolute_difference_in_changes_between_members_as_percent_of_their_mean_size": null}, "rev-vdW-DF2 against r²SCAN+rVV10": {"on_each_member's_sign": {"agree": 2, "disagree": 0}, "on_each_pair's_order": {"agree": 0, "disagree": 0, "too_close_to_tell": 1}, "mean_difference": 0.125, "mean_absolute_difference_as_percent_of_the_mean_size": 15.3, "mean_absolute_difference_in_changes_between_members_as_percent_of_their_mean_size": null}, "RPBE against r²SCAN+rVV10": {"on_each_member's_sign": {"agree": 2, "disagree": 0}, "on_each_pair's_order": {"agree": 0, "disagree": 0, "too_close_to_tell": 1}, "mean_difference": 0.49, "mean_absolute_difference_as_percent_of_the_mean_size": 60.1, "mean_absolute_difference_in_changes_between_members_as_percent_of_their_mean_size": null}}}, {"quantity": "the reaction energy, in eV", "methods_and_checks": [{"for": ["Sn"], "about": "Plane-wave PAW DFT on slabs in VASP 6.6.1, with no zero-point terms. A learned potential proposed the structures, r²SCAN+rVV10 converged them, and any other method is a single point on those. This sort of step missed our check against measurements. Against 4 measured apparent activation energies, of silanes with silica's OH and of water with Al–CH₃, with zero-point terms added, r²SCAN+rVV10 was off by 0.27 eV on average (31% of their mean size), and too low in 2. On the same structures the error was 0.26 eV (30%) in HSE06-D3(BJ), 0.28 eV (33%) in rev-vdW-DF2, 0.48 eV (56%) in RPBE. Of 5 differences over 0.3 eV between those cases, r²SCAN+rVV10 had the right sign in 3, and was off by 0.45 eV (55%) on average. One reference was measured in supercritical CO₂, and one is our slope through two measured rates. No barrier of a metal precursor, or on a nitride, was checked. As a rough test of energies, one molecule's ligand exchanges in r²SCAN+rVV10 released this share of a whole cycle's measured heat, which includes the film's condensation: 72% for Al₂O₃. These checks, and any counts of repeated searches, are from calculations in our DFT code, another code. On our DFT code's structures for 81 cases, VASP's barriers and energies differed from that code's by a mean 0.016 eV in r²SCAN+rVV10 (1.4% of their mean size), by 0.009 eV or less in HSE06-D3(BJ) and RPBE (under 1%), and by 0.031 eV in rev-vdW-DF2 (3%). In the 38 quickest of 64 cases that were repeated whole, r²SCAN+rVV10's values differed by a median 0.013 eV (1%). But three of those searches ended with another path or site, and had values up to fourfold, or 1.5 eV, apart. RPBE has no dispersion term, so can put a state that dispersion binds, as it does a large adsorbed molecule, far too high. The methods' agreement is therefore also counted without it."}, {"for": ["Zr"], "about": "Plane-wave PAW DFT on slabs in VASP 6.6.1, with no zero-point terms. A learned potential proposed the structures, r²SCAN+rVV10 converged them, and any other method is a single point on those. This sort of step missed our check against measurements. Against 4 measured apparent activation energies, of silanes with silica's OH and of water with Al–CH₃, with zero-point terms added, r²SCAN+rVV10 was off by 0.27 eV on average (31% of their mean size), and too low in 2. On the same structures the error was 0.26 eV (30%) in HSE06-D3(BJ), 0.28 eV (33%) in rev-vdW-DF2, 0.48 eV (56%) in RPBE. Of 5 differences over 0.3 eV between those cases, r²SCAN+rVV10 had the right sign in 3, and was off by 0.45 eV (55%) on average. One reference was measured in supercritical CO₂, and one is our slope through two measured rates. No barrier of a metal precursor, or on a nitride, was checked. As a rough test of energies, one molecule's ligand exchanges in r²SCAN+rVV10 released this share of a whole cycle's measured heat, which includes the film's condensation: 72% for Al₂O₃. These checks, and any counts of repeated searches, are from calculations in our DFT code, another code. On our DFT code's structures for 81 cases, VASP's barriers and energies differed from that code's by a mean 0.016 eV in r²SCAN+rVV10 (1.4% of their mean size), by 0.009 eV or less in HSE06-D3(BJ) and RPBE (under 1%), and by 0.031 eV in rev-vdW-DF2 (3%). In the 38 quickest of 64 cases that were repeated whole, r²SCAN+rVV10's values differed by a median 0.013 eV (1%). But three of those searches ended with another path or site, and had values up to fourfold, or 1.5 eV, apart. RPBE has no dispersion term, so can put a state that dispersion binds, as it does a large adsorbed molecule, far too high. The methods' agreement is therefore also counted without it. A value “on a cluster” is a hybrid's on the slab, corrected to the named method on a cluster that is cut from it, and so isn't independent of that hybrid's."}], "members": [{"member": "Sn", "note": "Its first exchange was kept to paired silanols, and so may be at another site than that exchange's own record has. It lies at whichever site of one amorphous patch its own search chose, so a difference from another member can be that of their sites.", "r²SCAN+rVV10": -0.29, "HSE06-D3(BJ)": -0.24, "rev-vdW-DF2": -0.22, "RPBE": -0.55}, {"member": "Zr", "note": "Its own record lists a doubt. Its first exchange was kept to paired silanols, and so may be at another site than that exchange's own record has. It lies at whichever site of one amorphous patch its own search chose, so a difference from another member can be that of their sites.", "r²SCAN+rVV10": -0.61, "HSE06-D3(BJ)": -0.6, "rev-vdW-DF2": -0.59, "RPBE": -0.95}], "agreement": {"margin": 0.03, "all methods but RPBE": {"on_each_member's_sign": {"agree": 2, "disagree": 0}, "on_each_pair's_order": {"agree": 1, "disagree": 0}}, "all methods": {"on_each_member's_sign": {"agree": 2, "disagree": 0}, "on_each_pair's_order": {"agree": 1, "disagree": 0}}, "HSE06-D3(BJ) against r²SCAN+rVV10": {"on_each_member's_sign": {"agree": 2, "disagree": 0}, "on_each_pair's_order": {"agree": 1, "disagree": 0}, "mean_difference": 0.03, "mean_absolute_difference_as_percent_of_the_mean_size": 6.7, "mean_absolute_difference_in_changes_between_members_as_percent_of_their_mean_size": 12.5}, "rev-vdW-DF2 against r²SCAN+rVV10": {"on_each_member's_sign": {"agree": 2, "disagree": 0}, "on_each_pair's_order": {"agree": 1, "disagree": 0}, "mean_difference": 0.045, "mean_absolute_difference_as_percent_of_the_mean_size": 10.0, "mean_absolute_difference_in_changes_between_members_as_percent_of_their_mean_size": 15.6}, "RPBE against r²SCAN+rVV10": {"on_each_member's_sign": {"agree": 2, "disagree": 0}, "on_each_pair's_order": {"agree": 1, "disagree": 0}, "mean_difference": -0.3, "mean_absolute_difference_as_percent_of_the_mean_size": 66.7, "mean_absolute_difference_in_changes_between_members_as_percent_of_their_mean_size": 25.0}}}]}